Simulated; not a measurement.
{"formula": "SbO2", "space_group": "Pna2_1", "property": "relaxed structure and ground state", "method": {"name": "BLYP", "program": "dft", "in_general": "The crystal is relaxed with density functional theory in a plane-wave PAW code, using BLYP, a GGA functional, with spin. DFT starts from a learned potential's guess (PET-MAD or PET-OMat) where that lies near the starting structure, and from the starting structure too where the guess goes far. A few collinear magnetic orders are tried wherever a moment survives, and the relaxation keeps the starting symmetry unless such an order lowers it. All this is at 0 K, for perfectly ordered crystals, without zero-point energy, spin–orbit coupling, a Hubbard U or long-range dispersion forces.", "caveats": ["This is the usual orthorhombic Sb₂O₄. An early report has it as cubic."]}, "structure": {"cell": {"a": 5.666, "b": 4.979, "c": 12.122}, "sites": [["Sb", "4a", 0.0045, 0.0446, 0], ["Sb", "4a", 0.1371, 0.5002, 0.2497], ["O", "4a", 0.0984, 0.7642, 0.8102], ["O", "4a", 0.1683, 0.6665, 0.4053], ["O", "4a", 0.1129, 0.2551, 0.6893], ["O", "4a", 0.174, 0.3347, 0.095]], "relaxed_in": "BLYP", "starting_structure": "a measured one from the Crystallography Open Database", "before_relaxation": {"space_group": "Pna2_1", "cell": {"a": 5.434, "b": 4.809, "c": 11.779}, "sites": [["Sb", "4a", 0.0225, 0.0358, 0], ["Sb", "4a", 0.1273, 0.5008, 0.2483], ["O", "4a", 0.0822, 0.7979, 0.8052], ["O", "4a", 0.1482, 0.668, 0.4076], ["O", "4a", 0.1512, 0.2946, 0.6912], ["O", "4a", 0.1825, 0.3428, 0.0952]]}}, "values": {"volume_Å3_per_atom": 14.25, "density_g_per_cm3": 5.97, "formation_energy_eV_per_atom": -1.259, "band_gap_eV": 1.71, "least_direct_gap_eV": 1.76, "magnetic_order": "none"}, "measured": ["Measured at an unlisted temperature: a = 5.434 Å, b = 4.809 Å and c = 11.779 Å (Amador et al., Inorganic Chemistry, 1988; COD 9012516). The relaxed volume is 11.1% larger. In the measured cell, the relaxed fractional coordinates put every atom within 0.29 Å of its measured place."], "notes_on_the_results": {"notes": ["Relaxed SbO₂: space group Pna2_1, 24 atoms in the primitive cell, 14.25 Å³ per atom, 5.97 g/cm³", "Neighbours: Sb1 has 6 O (4 at 2.08 to 2.28 and 2 at 2.74 to 2.82 Å). Sb2 has 6 O at 2.01 to 2.07 Å [SbO₆ octahedron, angles 81 to 99°]. O1 has 3 Sb (1 at 2.01, 1 at 2.04 and 1 at 2.74 Å, the nearest two 137° apart). O2 has 3 Sb (1 at 2.07, 1 at 2.08 and 1 at 2.26 Å). O3 has 3 Sb (1 at 2.01, 1 at 2.04 and 1 at 2.82 Å, the nearest two 138° apart). O4 has 3 Sb (1 at 2.06, 1 at 2.08 and 1 at 2.28 Å). The shortest Sb–Sb distance is 3.49 Å.", "Formation energy: −1.259 eV per atom, from rhombohedral Sb (space group R-3m) and O₂ molecules.", "Magnetism: no moments survive from a start with parallel spins.", "Band gap (BLYP): 1.71 eV, indirect, from a point near k = (0, 0.17, 0) to a point near k = (0, 0, 0.17). At their nearest, the two edges' k-points lie 0.23 Å⁻¹ apart. The least direct gap is 1.76 eV, at a point near k = (0, 0.05, 0). Here k is in the reciprocal axes of the conventional cell."]}, "run_times": {"this_calculation": ["BLYP single point (24 atoms, 32 k-points, spin-polarised): 30 s on 4 vCPUs (AMD EPYC).", "BLYP relaxation, 2 runs (24 atoms): 45 s (32 k-points, 8 steps) and 54 s (24 k-points, 10 steps) on 4 vCPUs.", "BLYP relaxation (24 atoms, 120 k-points, 2 steps): 20 s on 16 vCPUs (AMD EPYC).", "BLYP single point with band energies (24 atoms, 24 k-points, bands at 71 k-points): 13 s on 16 vCPUs (AMD EPYC).", "BLYP single point with band energies, 2 runs (24 atoms, 24 k-points): 14 s (bands at 12 k-points) and 14 s (bands at 16 k-points) on 4 vCPUs (AMD EPYC).", "Together these used 19 vCPU-minutes."]}}